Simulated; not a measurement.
{"formula": "Ca2Pd3GaGe4", "space_group": "P-4m2", "property": "optical response and colour of a metal", "method": {"name": "r²SCAN", "program": "dft", "known_error": "In our tests on 21 metals, its reflectance near 633 nm missed the measured one by 4 percentage points in the median, but by 19 to 28 in copper, TiN and AuAl₂, and in an earlier test by 38 in VN."}, "notes": ["The spectrum is that of independent particles, without local fields or spin–orbit coupling. The free electrons' damping isn't calculated, but taken as 0.1 eV. The transitions between bands are smeared by 0.1 eV, and their lifetimes, which would smooth peaks and dips, are left out.", "A reflectance is a flat surface's at normal incidence, and the colour is that of its mirror reflection in daylight. They and ε are means over polarisations. The film is free-standing and has that mean ε, and the sunlight is AM1.5G. The sphere is far smaller than the wavelength, and a value for a range is a mean over photon energy. The dip is the lowest clear local minimum from 390 to 750 nm, and its place is only rough.", "The lowest plasmon is taken as the first energy at which ε₁ rises through zero with an ε₂ under 2, or under 5 if that zero is sharp. The strongest peak of energy loss can lie far higher. Over 8 eV ε₁ often grazes zero, so the plasmon can be many eV wide, and another zero could have counted. Its energy hasn't been tested against measurement."], "structure": {"cell": {"a": 4.184, "c": 10.79}, "sites": [["Ca", "2g", 0, 0.5, 0.251], ["Pd", "1a", 0, 0, 0], ["Pd", "2g", 0, 0.5, 0.6317], ["Ga", "1b", 0.5, 0.5, 0], ["Ge", "1c", 0.5, 0.5, 0.5], ["Ge", "1d", 0, 0, 0.5], ["Ge", "2g", 0, 0.5, 0.8596]], "relaxed_in": "r²SCAN", "starting_structure": "a calculated one from the Alexandria database"}, "values": {"unscreened_plasma_energy_of_free_electrons_eV": 5.03, "least_unscreened_plasma_energy_over_polarisations_eV": 3.81, "polarisation_of_plasmon_and_onset": "across c", "lowest_plasmon_eV": 13.87, "interband_onset_eV": null, "reflectance_percent": {"450 nm": 41, "550 nm": 51, "633 nm": 60, "650 nm": 59}, "permittivity_at_633_nm": {"ε1": -7.0, "ε2": 13}, "dip_in_reflectance": {"wavelength_nm": 470, "reflectance_percent": 40}, "interband_ε2": {"0.5 eV": 85, "0.75 eV": 48, "1 eV": 23, "1.25 eV": 19, "1.5 eV": 15, "2 eV": 12, "3 eV": 10, "5 eV": 7.1}, "plasmonic_quality_−ε1/ε2_at_633_nm": 0.53, "colour_CIELAB": {"L*": 77, "a*": 5, "b*": 11, "C*": 12}, "sunlight_absorbed_by_an_opaque_piece_percent": 38, "daylight_through_a_10_nm_film_percent": 39, "width_of_hyperbolic_range_eV": 0.0, "absorption_of_a_small_sphere_in_water_um2_per_um3": {"400 to 700 nm": 23, "700 to 1350 nm": 6.3}, "mean_interband_ε2_from_800_to_2500_nm": 34}, "ground_state": {"method": "r²SCAN", "program": "dft", "energy_above_hull_meV_per_atom": 44, "magnetic_order": "none"}, "notes_on_the_results": {"notes": ["The free electrons' plasma energy is 5.03 eV (5.5 across c and 3.8 along c). The plasmon is given for light polarised across c, where the crystal conducts best. That polarisation's ε₁ first rises through zero at 2.59 eV, but with an ε₂ of 9.7 that is too damped to count as a plasmon. The lowest zero that is sharp, or has little loss, is the plasmon at 13.87 eV.", "For light polarised across c, the ε₂ of the transitions between bands is already over 1 at 0.3 eV, the lowest energy that is looked at, so no onset is given. A clear window, in which it stays under 1 just above the plasmon, is looked for only where the plasmon lies under 5 eV.", "At 633 nm, depending on the polarisation, it reflects 62% across c and 54% along c, a contrast of 8 points.", "Between 0.5 and 5 eV, a small sphere of it in water absorbs with its most prominent peak at 2.44 eV, where its cross-section for each volume is 28 μm² per μm³ and ε is −1.2 + 8.7i for the polarisation that absorbs most. By 5 eV that cross-section has risen further, to 62. The sphere's plasmon needs ε₁ near −3.5 and a small ε₂.", "From 2.76 eV to 3.63 eV, ε₁ is negative for one polarisation and positive for another, and that is the widest of several such stretches. But to count as hyperbolic it has to be larger in size than ε₂ in both, and no such range is 0.05 eV wide. Within that stretch it comes nearest at 3.08 eV, where ε is −2.6 + 9.5i across c and 2.9 + 10i along c."]}, "run_times": {"this_property": ["r²SCAN single point with independent-particle optics (10 atoms, 324 k-points, 162-point k-mesh for the optics, 155 bands, k·p interpolation between the k-points): 1.9 min on 4 vCPUs (AMD EPYC)."]}}